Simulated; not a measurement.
{"formula": "Ag3Sn", "space_group": "Pmmn", "property": "dilute substitutional solute", "of": {"solute": "Y"}, "method": {"name": "r²SCAN supercell, relaxed in a fixed cell and corrected for its strain", "program": "dft", "known_error": "In pure non-magnetic metals, plain r²SCAN missed 22 measured heats of solution by 0.13 eV on average and up to 0.5, 32 changes of volume by 0.6 Å³ and up to 3.8, with transition metals' the worst, and 18 bindings with a vacancy by 0.07 eV and up to 0.2, and all three heats at saturation were 0.3 to 0.7 eV too high; no compound was checked."}, "notes": ["One atom of Y took the place of one of Ag or Sn in a supercell of 48 atoms that repeats every 9.3 Å, and the atoms were relaxed in the fixed cell. Each of three unlike sites was calculated.", "No site between the atoms was calculated. Each relaxation kept its starting symmetry, so a lower form with less would have been missed. Zero-point motion and the entropy of vibrations are left out.", "An element's sites are numbered in the order in which the structure lists them.", "The values leave out spin–orbit coupling.", "The remaining notes are on the crystal's structure and ground state.", "r²SCAN puts grey tin, the reference for Sn, about 0.1 eV per atom too far below white tin, the metal (against the real difference in Mehl et al., arXiv:2010.07168). So a metal's formation energy can be about 0.1 eV too high for each Sn atom, as our fit to measured intermetallics also finds, with a wide scatter. That changes its energy above the hull only where elemental Sn is a competing phase."], "caution": "Some of these results are doubtful; see the notes after them.", "values": {"replaces": "Ag", "site": ["Ag", "2a", 0.25, 0.25, 0.1731], "heat_of_solution_from_its_element_eV": -1.01, "chemical_potential_of_the_replaced_atom_for_that_heat_from_its_element_eV": 0.0, "heat_of_solution_at_saturation_eV": 0.99, "change_of_volume_Å3_per_solute_atom": 13.9}, "structure": {"origin_choice": 2, "cell": {"a": 4.801, "b": 6.005, "c": 5.219}, "sites": [["Ag", "2a", 0.25, 0.25, 0.1731], ["Ag", "4e", 0.25, 0.0004, 0.6623], ["Sn", "2b", 0.25, 0.75, 0.1679]], "relaxed_in": "r²SCAN", "starting_structure": "a measured one from the Crystallography Open Database"}, "ground_state": {"method": "r²SCAN", "program": "dft", "energy_above_hull_meV_per_atom": 19, "magnetic_order": "none"}, "notes_on_the_results": {"notes": ["Its heat of solution on Ag1 is −1.01 eV, counted from hcp Y (space group P6_3/mmc, ferromagnetic in r²SCAN, unlike the real metal; the moments lower it by about 40 meV per atom), so dissolving it gives off heat. That is for the growth of the host that favours the solute most, with a chemical potential, counted from the element at 0 K, of 0.00 eV for Ag, in equilibrium with elemental Sn. It would be −0.90 eV on Ag2 and −0.52 eV on Sn, in the growth that favours each. At saturation the heat on Ag1 is 0.99 eV, with chemical potentials, counted from the elements at 0 K, of −2.00 eV for Y and 0.00 eV for Ag, in equilibrium with elemental Ag and solid YAgSn from the Materials Project. The higher that is, the less dissolves.", "Relaxing moves the nearest atoms: 8 Ag by 0.11 Å outwards on average; 4 Sn by 0.09 Å outwards on average. By the cell's stress and the host's bulk modulus, each atom of Y would swell the crystal by 13.9 Å³, or 74% of a mean atom's volume. For the fixed cell's strain, 0.04 eV has been taken off its energy there. For so large a misfit, larger cells changed the heats by up to 0.2 eV in our tests. No moment was put on the solute."]}, "run_times": {"this_property": ["Choice of a supercell: 3 s on 16 vCPUs (Intel Xeon).", "r²SCAN single point, 9 runs: from 12 s (8 atoms, 1,134 k-points) to 5.0 min (48 atoms, 189 k-points) on 16 vCPUs (AMD EPYC), summing to 15 min.", "r²SCAN relaxation in a fixed cell, 6 runs (48 atoms, 18 k-points): from 43 s to 69 s (both of those: 4 steps) on 16 vCPUs (AMD EPYC), summing to 5.7 min.", "Together these used 5.6 vCPU-hours.", "Its runs, timed or not, include those on the perfect crystal, but not any shared ones behind its elements' energies and its competing phases."]}}